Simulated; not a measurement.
{"material": "amorphous Hf₀.₅Pr₀.₅O₁.₂₇N₀.₃₂ on GaN", "family": "amorphous insulators on GaN and silicon carbide", "design": {"channel": "GaN", "host": "Hf", "guest": "Pr", "share": 0.5, "nitrogen": 0.2}, "what": "one periodic stack of amorphous Hf₀.₅Pr₀.₅O₁.₂₇N₀.₃₂ and GaN(0001), with two interfaces", "formula": "Ga120Hf20Pr20H18N134O58", "method": "Quenched from the melt with the learned potential PET-MAD, and partly relaxed in r²SCAN (our DFT code) with the channel's inner planes held. The barriers use this stack's line-up, HSE06 edges for the channel, and dielectric-dependent PBE0 edges for the vibrating glass. The channel is two mirrored halves, whose backs are capped with hydrogen and face each other across a gap.", "check_against_measurements": {"summary": "Barriers for holes were compared with 18 photoemission values from three groups, mostly of simple oxides on GaN. A change of insulator within one group's values was 0.63 eV off, against 1.03 eV for predicting no change, but among the metal oxides alone it was hardly better than predicting no change. Barriers for electrons failed the same check (1.6 eV off, no better than no change), and oxynitrides, the interface's own dipole and the other properties are unchecked.", "properties": {"barrier for holes": {"bar": "missed, with an error in a change of 0.63 eV, where 0.5 was allowed and predicting no change gives 1.03", "least_change_taken_as_resolved": "0.65 eV"}}, "failed": {"barrier for electrons": "an error in a change of 1.63 eV, against a bar of 0.50 and 1.60 for predicting no change"}}, "known_limit": "Against 12 measured cases on GaN and SiC, ten of this method's conduction edges were within about 0.8 eV, as often high as low. MgO's was about 3 eV too low, and that of an oxide of Al and Ti 1.5 eV too high. So a change in the barrier for electrons between insulators was no better than predicting none. Where our DFT code holds a lanthanide's 4f shell in the core, it uses pslibrary's PAW files with an added f projector. That projector was set by agreement with VASP, so a repeat in VASP isn't wholly independent.", "caveats": ["The learned potential treated Pr as La. DFT has Pr with its 4f shell in the core, so the edges leave out any 4f levels.", "By our own rule, a cell is partly crystallised if its cations' strongest Bragg peak is over half a perfect crystal's. Glassy ones have 0.15 to 0.4 of it, and some lie between.", "The hybrid's gaps of these glasses can miss those of real films by about 2 eV either way. Silica's is 9.9 eV against a measured 8.9 (Afanas'ev and Stesmans, 2000), and MgO's barriers on GaN are 2.3 eV for holes and 0.1 for electrons, against a measured 1.2 and 2.8 (Supardan and colleagues, 2019)."], "against_photoemission": "This very pair wasn't compared. In the check's HfO₂ on GaN, the barrier for holes is 0.31 eV above the median of 2 series of measurements (whose values span 1.3 eV). Nitrogen moves the valence edge, and this design may miss by another amount.", "quench_ps": 13.8, "partly_crystallised": false, "strongest_bragg_peak_of_the_cations": 0.288, "barriers_ev": {"electrons": 1.718, "holes": -0.595}, "r2scan_gap_at_one_k_point_ev": 1.288, "largest_force_left_ev_angstrom": 0.19, "structure_from_learned_potential": {"lattice_angstrom": [[9.567, 5.524, 0.0], [-9.567, 5.524, 0.0], [0.0, 0.0, 47.888]], "sites_fractional": [["Ga", 0.9945, 0.497, 0.588], ["Ga", 0.1655, 0.8354, 0.5858], ["Ga", 0.0008, 0.0048, 0.5822], ["Ga", 0.1586, 0.3267, 0.5897], ["Ga", 0.3309, 0.6638, 0.5794], ["Ga", 0.3344, 0.1698, 0.5892], ["Ga", 0.502, 0.4966, 0.5906], ["Ga", 0.6619, 0.8295, 0.5867], ["Ga", 0.4995, 0.0034, 0.5779], ["Ga", 0.6634, 0.3329, 0.5823], ["Ga", 0.8289, 0.6658, 0.5877], ["Ga", 0.8319, 0.1625, 0.5845], ["N", 0.1632, 0.6651, 0.5738], ["N", 0.3319, 0.0025, 0.5726], ["N", 0.1719, 0.1723, 0.5725], ["N", 0.3309, 0.4957, 0.5755], ["N", 0.4964, 0.8334, 0.5717], ["N", 0.4958, 0.3335, 0.5723], ["N", 0.6614, 0.6632, 0.573], ["N", 0.8267, 0.9944, 0.5717], ["N", 0.6679, 0.1653, 0.5703], ["N", 0.8333, 0.5025, 0.5726], ["N", 0.9982, 0.8326, 0.5723], ["N", 0.9994, 0.3335, 0.573], ["Ga", 0.164, 0.666, 0.5314], ["Ga", 0.331, 0.0012, 0.5311], ["Ga", 0.1687, 0.1687, 0.5319], ["Ga", 0.3335, 0.4962, 0.5323], ["Ga", 0.5014, 0.8331, 0.5299], ["Ga", 0.4983, 0.3336, 0.532], ["Ga", 0.666, 0.6651, 0.5325], ["Ga", 0.832, 0.9989, 0.5311], ["Ga", 0.6689, 0.1683, 0.5298], ["Ga", 0.8341, 0.5016, 0.5318], ["Ga", 0.9985, 0.8323, 0.5316], ["Ga", 0.0011, 0.334, 0.5322], ["N", 0.0, 0.5, 0.5183], ["N", 0.1667, 0.8333, 0.5183], ["N", 0.0, 0.0, 0.5183], ["N", 0.1667, 0.3333, 0.5183], ["N", 0.3333, 0.6667, 0.5183], ["N", 0.3333, 0.1667, 0.5183], ["N", 0.5, 0.5, 0.5183], ["N", 0.6667, 0.8333, 0.5183], ["N", 0.5, 0.0, 0.5183], ["N", 0.6667, 0.3333, 0.5183], ["N", 0.8333, 0.6667, 0.5183], ["N", 0.8333, 0.1667, 0.5183], ["Ga", 0.0, 0.5, 0.4774], ["Ga", 0.1667, 0.8333, 0.4774], ["Ga", 0.0, 0.0, 0.4774], ["Ga", 0.1667, 0.3333, 0.4774], ["Ga", 0.3333, 0.6667, 0.4774], ["Ga", 0.3333, 0.1667, 0.4774], ["Ga", 0.5, 0.5, 0.4774], ["Ga", 0.6667, 0.8333, 0.4774], ["Ga", 0.5, 0.0, 0.4774], ["Ga", 0.6667, 0.3333, 0.4774], ["Ga", 0.8333, 0.6667, 0.4774], ["Ga", 0.8333, 0.1667, 0.4774], ["N", 0.1667, 0.6667, 0.4641], ["N", 0.3333, 1.0, 0.4641], ["N", 0.1667, 0.1667, 0.4641], ["N", 0.3333, 0.5, 0.4641], ["N", 0.5, 0.8333, 0.4641], ["N", 0.5, 0.3333, 0.4641], ["N", 0.6667, 0.6667, 0.4641], ["N", 0.8333, 1.0, 0.4641], ["N", 0.6667, 0.1667, 0.4641], ["N", 0.8333, 0.5, 0.4641], ["N", 0.0, 0.8333, 0.4641], ["N", 1.0, 0.3333, 0.4641], ["Ga", 0.1667, 0.6667, 0.4232], ["Ga", 0.3333, 1.0, 0.4232], ["Ga", 0.1667, 0.1667, 0.4232], ["Ga", 0.3333, 0.5, 0.4232], ["Ga", 0.5, 0.8333, 0.4232], ["Ga", 0.5, 0.3333, 0.4232], ["Ga", 0.6667, 0.6667, 0.4232], ["Ga", 0.8333, 1.0, 0.4232], ["Ga", 0.6667, 0.1667, 0.4232], ["Ga", 0.8333, 0.5, 0.4232], ["Ga", 0.0, 0.8333, 0.4232], ["Ga", 1.0, 0.3333, 0.4232], ["N", 0.0, 0.5, 0.4098], ["N", 0.1667, 0.8333, 0.4098], ["N", 0.0, 0.0, 0.4098], ["N", 0.1667, 0.3333, 0.4098], ["N", 0.3333, 0.6667, 0.4098], ["N", 0.3333, 0.1667, 0.4098], ["N", 0.5, 0.5, 0.4098], ["N", 0.6667, 0.8333, 0.4098], ["N", 0.5, 0.0, 0.4098], ["N", 0.6667, 0.3333, 0.4098], ["N", 0.8333, 0.6667, 0.4098], ["N", 0.8333, 0.1667, 0.4098], ["Ga", 0.0, 0.5, 0.369], ["Ga", 0.1667, 0.8333, 0.369], ["Ga", 0.0, 0.0, 0.369], ["Ga", 0.1667, 0.3333, 0.369], ["Ga", 0.3333, 0.6667, 0.369], ["Ga", 0.3333, 0.1667, 0.369], ["Ga", 0.5, 0.5, 0.369], ["Ga", 0.6667, 0.8333, 0.369], ["Ga", 0.5, 0.0, 0.369], ["Ga", 0.6667, 0.3333, 0.369], ["Ga", 0.8333, 0.6667, 0.369], ["Ga", 0.8333, 0.1667, 0.369], ["N", 0.1667, 0.6667, 0.3556], ["N", 0.3333, 1.0, 0.3556], ["N", 0.1667, 0.1667, 0.3556], ["N", 0.3333, 0.5, 0.3556], ["N", 0.5, 0.8333, 0.3556], ["N", 0.5, 0.3333, 0.3556], ["N", 0.6667, 0.6667, 0.3556], ["N", 0.8333, 1.0, 0.3556], ["N", 0.6667, 0.1667, 0.3556], ["N", 0.8333, 0.5, 0.3556], ["N", 0.0, 0.8333, 0.3556], ["N", 1.0, 0.3333, 0.3556], ["H", 0.3333, 1.0, 0.3343], ["H", 0.1667, 0.1667, 0.3343], ["H", 0.3333, 0.5, 0.3343], ["H", 0.5, 0.8333, 0.3343], ["H", 0.6667, 0.6667, 0.3343], ["H", 0.6667, 0.1667, 0.3343], ["H", 0.8333, 0.5, 0.3343], ["H", 0.0, 0.8333, 0.3343], ["H", 1.0, 0.3333, 0.3343], ["Ga", 0.0015, 0.4939, 0.9995], ["Ga", 0.1695, 0.8293, 0.0009], ["Ga", 0.003, 0.0024, 0.9996], ["Ga", 0.1678, 0.3317, 0.0087], ["Ga", 0.3373, 0.6701, 0.0073], ["Ga", 0.3378, 0.1634, 0.9988], ["Ga", 0.4936, 0.4947, 0.0011], ["Ga", 0.6747, 0.8279, 0.9952], ["Ga", 0.5062, 0.006, 0.9971], ["Ga", 0.67, 0.3429, 0.9977], ["Ga", 0.8414, 0.6689, 0.0008], ["Ga", 0.8276, 0.1579, 0.9993], ["N", 0.1663, 0.661, 0.0146], ["N", 0.3363, 0.9973, 0.0127], ["N", 0.1722, 0.1666, 0.0135], ["N", 0.3314, 0.5008, 0.0159], ["N", 0.5082, 0.8354, 0.0115], ["N", 0.4991, 0.3305, 0.0136], ["N", 0.6674, 0.6622, 0.0127], ["N", 0.8327, 0.9946, 0.0131], ["N", 0.6693, 0.1735, 0.0123], ["N", 0.8396, 0.501, 0.0136], ["N", 0.0067, 0.8377, 0.0137], ["N", 0.9974, 0.3261, 0.0132], ["Ga", 0.1649, 0.6659, 0.0554], ["Ga", 0.3345, 0.9999, 0.0537], ["Ga", 0.1675, 0.1638, 0.0551], ["Ga", 0.335, 0.5007, 0.0568], ["Ga", 0.5045, 0.8369, 0.0539], ["Ga", 0.5005, 0.3323, 0.054], ["Ga", 0.6674, 0.6673, 0.0536], ["Ga", 0.8328, 0.9988, 0.0536], ["Ga", 0.6668, 0.1684, 0.0533], ["Ga", 0.833, 0.4995, 0.0541], ["Ga", 0.0006, 0.8338, 0.0543], ["Ga", 0.997, 0.3323, 0.055], ["N", 0.0, 0.5, 0.0676], ["N", 0.1667, 0.8333, 0.0676], ["N", 0.0, 0.0, 0.0676], ["N", 0.1667, 0.3333, 0.0676], ["N", 0.3333, 0.6667, 0.0676], ["N", 0.3333, 0.1667, 0.0676], ["N", 0.5, 0.5, 0.0676], ["N", 0.6667, 0.8333, 0.0676], ["N", 0.5, 0.0, 0.0676], ["N", 0.6667, 0.3333, 0.0676], ["N", 0.8333, 0.6667, 0.0676], ["N", 0.8333, 0.1667, 0.0676], ["Ga", 0.0, 0.5, 0.1085], ["Ga", 0.1667, 0.8333, 0.1085], ["Ga", 0.0, 0.0, 0.1085], ["Ga", 0.1667, 0.3333, 0.1085], ["Ga", 0.3333, 0.6667, 0.1085], ["Ga", 0.3333, 0.1667, 0.1085], ["Ga", 0.5, 0.5, 0.1085], ["Ga", 0.6667, 0.8333, 0.1085], ["Ga", 0.5, 0.0, 0.1085], ["Ga", 0.6667, 0.3333, 0.1085], ["Ga", 0.8333, 0.6667, 0.1085], ["Ga", 0.8333, 0.1667, 0.1085], ["N", 0.1667, 0.6667, 0.1218], ["N", 0.3333, 1.0, 0.1218], ["N", 0.1667, 0.1667, 0.1218], ["N", 0.3333, 0.5, 0.1218], ["N", 0.5, 0.8333, 0.1218], ["N", 0.5, 0.3333, 0.1218], ["N", 0.6667, 0.6667, 0.1218], ["N", 0.8333, 1.0, 0.1218], ["N", 0.6667, 0.1667, 0.1218], ["N", 0.8333, 0.5, 0.1218], ["N", 0.0, 0.8333, 0.1218], ["N", 1.0, 0.3333, 0.1218], ["Ga", 0.1667, 0.6667, 0.1627], ["Ga", 0.3333, 1.0, 0.1627], ["Ga", 0.1667, 0.1667, 0.1627], ["Ga", 0.3333, 0.5, 0.1627], ["Ga", 0.5, 0.8333, 0.1627], ["Ga", 0.5, 0.3333, 0.1627], ["Ga", 0.6667, 0.6667, 0.1627], ["Ga", 0.8333, 1.0, 0.1627], ["Ga", 0.6667, 0.1667, 0.1627], ["Ga", 0.8333, 0.5, 0.1627], ["Ga", 0.0, 0.8333, 0.1627], ["Ga", 1.0, 0.3333, 0.1627], ["N", 0.0, 0.5, 0.1761], ["N", 0.1667, 0.8333, 0.1761], ["N", 0.0, 0.0, 0.1761], ["N", 0.1667, 0.3333, 0.1761], ["N", 0.3333, 0.6667, 0.1761], ["N", 0.3333, 0.1667, 0.1761], ["N", 0.5, 0.5, 0.1761], ["N", 0.6667, 0.8333, 0.1761], ["N", 0.5, 0.0, 0.1761], ["N", 0.6667, 0.3333, 0.1761], ["N", 0.8333, 0.6667, 0.1761], ["N", 0.8333, 0.1667, 0.1761], ["Ga", 0.0, 0.5, 0.2169], ["Ga", 0.1667, 0.8333, 0.2169], ["Ga", 0.0, 0.0, 0.2169], ["Ga", 0.1667, 0.3333, 0.2169], ["Ga", 0.3333, 0.6667, 0.2169], ["Ga", 0.3333, 0.1667, 0.2169], ["Ga", 0.5, 0.5, 0.2169], ["Ga", 0.6667, 0.8333, 0.2169], ["Ga", 0.5, 0.0, 0.2169], ["Ga", 0.6667, 0.3333, 0.2169], ["Ga", 0.8333, 0.6667, 0.2169], ["Ga", 0.8333, 0.1667, 0.2169], ["N", 0.1667, 0.6667, 0.2303], ["N", 0.3333, 1.0, 0.2303], ["N", 0.1667, 0.1667, 0.2303], ["N", 0.3333, 0.5, 0.2303], ["N", 0.5, 0.8333, 0.2303], ["N", 0.5, 0.3333, 0.2303], ["N", 0.6667, 0.6667, 0.2303], ["N", 0.8333, 1.0, 0.2303], ["N", 0.6667, 0.1667, 0.2303], ["N", 0.8333, 0.5, 0.2303], ["N", 0.0, 0.8333, 0.2303], ["N", 1.0, 0.3333, 0.2303], ["H", 0.3333, 1.0, 0.2516], ["H", 0.1667, 0.1667, 0.2516], ["H", 0.3333, 0.5, 0.2516], ["H", 0.5, 0.8333, 0.2516], ["H", 0.6667, 0.6667, 0.2516], ["H", 0.6667, 0.1667, 0.2516], ["H", 0.8333, 0.5, 0.2516], ["H", 0.0, 0.8333, 0.2516], ["H", 1.0, 0.3333, 0.2516], ["O", 0.7384, 0.4203, 0.6674], ["Hf", 0.649, 0.9725, 0.9376], ["O", 0.0099, 0.3221, 0.8802], ["O", 0.2425, 0.4358, 0.7096], ["O", 0.886, 0.9131, 0.8386], ["Pr", 0.2683, 0.4224, 0.8544], ["O", 0.9045, 0.3879, 0.7789], ["O", 0.7551, 0.6927, 0.9086], ["O", 0.2322, 0.6822, 0.6763], ["Pr", 0.3126, 0.96, 0.755], ["O", 0.0504, 0.8248, 0.9171], ["O", 0.7608, 0.5104, 0.7701], ["Pr", 0.9734, 0.5939, 0.6842], ["O", 0.8736, 0.9243, 0.6643], ["Hf", 0.0336, 0.5112, 0.8766], ["N", 0.0983, 0.7886, 0.7765], ["N", 0.8859, 0.2465, 0.6753], ["Hf", 0.6264, 0.5433, 0.8806], ["Hf", 0.3676, 0.324, 0.9378], ["O", 0.5687, 0.6435, 0.6839], ["O", 0.0171, 0.0336, 0.6201], ["O", 0.6057, 0.801, 0.6233], ["Pr", 0.6519, 0.0984, 0.7027], ["O", 0.3564, 0.1737, 0.6272], ["Hf", 0.9707, 0.1413, 0.6519], ["O", 0.6202, 0.8174, 0.7985], ["O", 0.3008, 0.565, 0.8142], ["Pr", 0.6625, 0.2885, 0.917], ["O", 0.636, 0.3729, 0.8648], ["Pr", 0.9657, 0.9287, 0.7101], ["O", 0.6419, 0.8898, 0.856], ["N", 0.2395, 0.6133, 0.8744], ["Hf", 0.96, 0.6207, 0.7539], ["O", 0.6103, 0.0771, 0.7585], ["Hf", 0.6854, 0.2985, 0.761], ["N", 0.6948, 0.8178, 0.9547], ["O", 0.3977, 0.4583, 0.7617], ["Pr", 0.9989, 0.2426, 0.929], ["O", 0.0968, 0.1788, 0.6854], ["O", 0.217, 0.3069, 0.9144], ["N", 0.0001, 0.5997, 0.843], ["Hf", 0.9976, 0.8647, 0.6394], ["O", 0.6491, 0.2903, 0.6191], ["Hf", 0.9015, 0.8763, 0.9356], ["O", 0.0671, 0.5637, 0.7271], ["Pr", 0.6329, 0.5706, 0.7262], ["O", 0.5823, 0.7435, 0.7462], ["Pr", 0.2999, 0.256, 0.7243], ["Pr", 0.4374, 0.1245, 0.8502], ["Hf", 0.6499, 0.5835, 0.9461], ["O", 0.3375, 0.2656, 0.8276], ["O", 0.1812, 0.963, 0.8413], ["N", 0.4511, 0.4903, 0.9633], ["Pr", 0.9899, 0.8088, 0.8677], ["O", 0.1723, 0.7875, 0.9635], ["O", 0.7808, 0.3137, 0.7253], ["Hf", 0.8137, 0.3183, 0.643], ["O", 0.3333, 0.1542, 0.9598], ["O", 0.3463, 0.7403, 0.7692], ["Pr", 0.9923, 0.2967, 0.7187], ["O", 0.9735, 0.481, 0.6263], ["O", 0.8198, 0.1363, 0.9613], ["O", 0.0191, 0.0294, 0.9615], ["N", 0.5116, 0.4893, 0.6303], ["O", 0.3962, 0.8889, 0.8473], ["Hf", 0.6557, 0.6854, 0.6459], ["Hf", 0.4485, 0.6381, 0.7835], ["O", 0.0678, 0.2448, 0.8265], ["Pr", 0.7737, 0.4663, 0.8236], ["O", 0.7712, 0.6485, 0.8491], ["O", 0.5704, 0.2661, 0.8003], ["O", 0.5315, 0.1311, 0.6664], ["O", 0.4257, 0.3361, 0.6834], ["O", 0.1361, 0.3113, 0.6286], ["Hf", 0.6729, 0.7535, 0.8337], ["O", 0.4119, 0.9165, 0.712], ["Hf", 0.5244, 0.305, 0.6506], ["O", 0.559, 0.5508, 0.8069], ["Hf", 0.9213, 0.2552, 0.8047], ["N", 0.5202, 0.0169, 0.9585], ["O", 0.9178, 0.5207, 0.9081], ["Hf", 0.4406, 0.3407, 0.7913], ["N", 0.5092, 0.6183, 0.864], ["Pr", 0.3084, 0.4436, 0.662], ["O", 0.0085, 0.484, 0.9612], ["O", 0.0685, 0.8359, 0.6758], ["Hf", 0.6987, 0.9543, 0.7612], ["Hf", 0.9971, 0.6445, 0.9427], ["O", 0.5238, 0.3093, 0.745], ["O", 0.9202, 0.01, 0.9055], ["Pr", 0.0991, 0.0559, 0.8089], ["Pr", 0.3254, 0.9572, 0.9308], ["O", 0.2752, 0.1602, 0.7745], ["O", 0.8666, 0.0771, 0.7866], ["N", 0.8599, 0.685, 0.9613], ["N", 0.5445, 0.4278, 0.9158], ["Pr", 0.3109, 0.9156, 0.6667], ["O", 0.4812, 0.8624, 0.9107], ["N", 0.8786, 0.6792, 0.7216], ["O", 0.7466, 0.1281, 0.9081], ["N", 0.8237, 0.0349, 0.7278], ["Pr", 0.8443, 0.0877, 0.8651], ["Pr", 0.3261, 0.6738, 0.7197], ["O", 0.6695, 0.3975, 0.9608], ["O", 0.166, 0.853, 0.6237], ["O", 0.2035, 0.019, 0.7219], ["O", 0.7905, 0.2353, 0.8329], ["Pr", 0.214, 0.7261, 0.8172], ["Hf", 0.4441, 0.7748, 0.8737], ["O", 0.8275, 0.1567, 0.6227], ["O", 0.4404, 0.1293, 0.8977], ["N", 0.8302, 0.6925, 0.6269]]}, "structure_after_r2scan": {"lattice_angstrom": [[9.567, 5.524, 0.0], [-9.567, 5.524, 0.0], [0.0, 0.0, 47.888]], "sites_fractional": [["Ga", 0.9952, 0.4996, 0.5877], ["Ga", 0.1648, 0.8387, 0.5876], ["Ga", 0.0004, 0.0067, 0.5827], ["Ga", 0.1581, 0.3288, 0.5898], ["Ga", 0.3312, 0.6665, 0.58], ["Ga", 0.3338, 0.173, 0.5901], ["Ga", 0.4993, 0.4983, 0.5906], ["Ga", 0.6619, 0.8319, 0.5859], ["Ga", 0.4996, 0.0053, 0.5789], ["Ga", 0.6621, 0.3335, 0.5833], ["Ga", 0.8262, 0.6673, 0.588], ["Ga", 0.8318, 0.1648, 0.5849], ["N", 0.1638, 0.6692, 0.574], ["N", 0.3317, 0.0046, 0.5733], ["N", 0.1714, 0.1739, 0.5726], ["N", 0.3291, 0.4975, 0.5748], ["N", 0.4958, 0.8356, 0.5712], ["N", 0.4958, 0.3351, 0.5726], ["N", 0.6595, 0.6646, 0.5726], ["N", 0.8272, 0.9973, 0.5716], ["N", 0.6676, 0.1672, 0.5705], ["N", 0.8318, 0.5033, 0.5728], ["N", 0.9979, 0.8343, 0.5725], ["N", 0.9989, 0.3352, 0.5729], ["Ga", 0.1641, 0.6668, 0.5319], ["Ga", 0.3309, 0.0014, 0.5318], ["Ga", 0.1689, 0.1691, 0.5323], ["Ga", 0.3332, 0.4966, 0.5326], ["Ga", 0.5011, 0.8336, 0.5301], ["Ga", 0.4984, 0.3338, 0.5324], ["Ga", 0.6657, 0.6651, 0.5325], ["Ga", 0.8323, 0.9994, 0.5314], ["Ga", 0.6687, 0.1684, 0.5303], ["Ga", 0.8336, 0.5016, 0.5322], ["Ga", 0.9985, 0.8324, 0.5321], ["Ga", 0.0011, 0.3341, 0.5324], ["N", 0.0, 0.5, 0.5183], ["N", 0.1667, 0.8333, 0.5183], ["N", 0.0, 0.0, 0.5183], ["N", 0.1667, 0.3333, 0.5183], ["N", 0.3333, 0.6667, 0.5183], ["N", 0.3333, 0.1667, 0.5183], ["N", 0.5, 0.5, 0.5183], ["N", 0.6667, 0.8333, 0.5183], ["N", 0.5, 0.0, 0.5183], ["N", 0.6667, 0.3333, 0.5183], ["N", 0.8333, 0.6667, 0.5183], ["N", 0.8333, 0.1667, 0.5183], ["Ga", 0.0, 0.5, 0.4774], ["Ga", 0.1667, 0.8333, 0.4774], ["Ga", 0.0, 0.0, 0.4774], ["Ga", 0.1667, 0.3333, 0.4774], ["Ga", 0.3333, 0.6667, 0.4774], ["Ga", 0.3333, 0.1667, 0.4774], ["Ga", 0.5, 0.5, 0.4774], ["Ga", 0.6667, 0.8333, 0.4774], ["Ga", 0.5, 0.0, 0.4774], ["Ga", 0.6667, 0.3333, 0.4774], ["Ga", 0.8333, 0.6667, 0.4774], ["Ga", 0.8333, 0.1667, 0.4774], ["N", 0.1667, 0.6667, 0.4641], ["N", 0.3333, 1.0, 0.4641], ["N", 0.1667, 0.1667, 0.4641], ["N", 0.3333, 0.5, 0.4641], ["N", 0.5, 0.8333, 0.4641], ["N", 0.5, 0.3333, 0.4641], ["N", 0.6667, 0.6667, 0.4641], ["N", 0.8333, 1.0, 0.4641], ["N", 0.6667, 0.1667, 0.4641], ["N", 0.8333, 0.5, 0.4641], ["N", 0.0, 0.8333, 0.4641], ["N", 1.0, 0.3333, 0.4641], ["Ga", 0.1667, 0.6667, 0.4232], ["Ga", 0.3333, 1.0, 0.4232], ["Ga", 0.1667, 0.1667, 0.4232], ["Ga", 0.3333, 0.5, 0.4232], ["Ga", 0.5, 0.8333, 0.4232], ["Ga", 0.5, 0.3333, 0.4232], ["Ga", 0.6667, 0.6667, 0.4232], ["Ga", 0.8333, 1.0, 0.4232], ["Ga", 0.6667, 0.1667, 0.4232], ["Ga", 0.8333, 0.5, 0.4232], ["Ga", 0.0, 0.8333, 0.4232], ["Ga", 1.0, 0.3333, 0.4232], ["N", 0.0, 0.5, 0.4098], ["N", 0.1667, 0.8333, 0.4098], ["N", 0.0, 0.0, 0.4098], ["N", 0.1667, 0.3333, 0.4098], ["N", 0.3333, 0.6667, 0.4098], ["N", 0.3333, 0.1667, 0.4098], ["N", 0.5, 0.5, 0.4098], ["N", 0.6667, 0.8333, 0.4098], ["N", 0.5, 0.0, 0.4098], ["N", 0.6667, 0.3333, 0.4098], ["N", 0.8333, 0.6667, 0.4098], ["N", 0.8333, 0.1667, 0.4098], ["Ga", 0.0, 0.5, 0.369], ["Ga", 0.1667, 0.8333, 0.369], ["Ga", 0.0, 0.0, 0.369], ["Ga", 0.1667, 0.3333, 0.369], ["Ga", 0.3333, 0.6667, 0.369], ["Ga", 0.3333, 0.1667, 0.369], ["Ga", 0.5, 0.5, 0.369], ["Ga", 0.6667, 0.8333, 0.369], ["Ga", 0.5, 0.0, 0.369], ["Ga", 0.6667, 0.3333, 0.369], ["Ga", 0.8333, 0.6667, 0.369], ["Ga", 0.8333, 0.1667, 0.369], ["N", 0.1667, 0.6667, 0.3556], ["N", 0.3333, 1.0, 0.3556], ["N", 0.1667, 0.1667, 0.3556], ["N", 0.3333, 0.5, 0.3556], ["N", 0.5, 0.8333, 0.3556], ["N", 0.5, 0.3333, 0.3556], ["N", 0.6667, 0.6667, 0.3556], ["N", 0.8333, 1.0, 0.3556], ["N", 0.6667, 0.1667, 0.3556], ["N", 0.8333, 0.5, 0.3556], ["N", 0.0, 0.8333, 0.3556], ["N", 1.0, 0.3333, 0.3556], ["H", 0.3333, 1.0, 0.3343], ["H", 0.1667, 0.1667, 0.3343], ["H", 0.3333, 0.5, 0.3343], ["H", 0.5, 0.8333, 0.3343], ["H", 0.6667, 0.6667, 0.3343], ["H", 0.6667, 0.1667, 0.3343], ["H", 0.8333, 0.5, 0.3343], ["H", 0.0, 0.8333, 0.3343], ["H", 1.0, 0.3333, 0.3343], ["Ga", 0.002, 0.4957, 0.0003], ["Ga", 0.1697, 0.83, 0.0003], ["Ga", 0.0032, 0.999, 0.0], ["Ga", 0.1694, 0.3317, 0.0074], ["Ga", 0.3376, 0.6694, 0.0064], ["Ga", 0.3388, 0.1622, 0.9983], ["Ga", 0.4946, 0.4942, 0.0015], ["Ga", 0.6744, 0.8283, 0.9946], ["Ga", 0.5098, 0.0063, 0.9962], ["Ga", 0.6686, 0.3423, 0.9963], ["Ga", 0.8411, 0.6681, 0.9996], ["Ga", 0.8307, 0.1594, 0.9988], ["N", 0.1676, 0.6625, 0.0146], ["N", 0.3381, 0.9967, 0.0124], ["N", 0.1732, 0.1663, 0.0134], ["N", 0.3318, 0.5008, 0.0161], ["N", 0.5086, 0.835, 0.0115], ["N", 0.4999, 0.3292, 0.0136], ["N", 0.6686, 0.6631, 0.0127], ["N", 0.8337, 0.9952, 0.013], ["N", 0.6718, 0.1747, 0.0119], ["N", 0.8377, 0.4996, 0.0132], ["N", 0.0063, 0.8342, 0.014], ["N", 0.9995, 0.3275, 0.0133], ["Ga", 0.1654, 0.6663, 0.0551], ["Ga", 0.3347, 0.9997, 0.0533], ["Ga", 0.1677, 0.1642, 0.0547], ["Ga", 0.3346, 0.5007, 0.0565], ["Ga", 0.5045, 0.8368, 0.0535], ["Ga", 0.5007, 0.332, 0.0537], ["Ga", 0.6679, 0.6677, 0.0533], ["Ga", 0.8326, 0.9987, 0.0533], ["Ga", 0.6671, 0.1689, 0.0528], ["Ga", 0.8323, 0.4994, 0.0536], ["Ga", 0.0003, 0.8329, 0.0541], ["Ga", 0.9974, 0.3321, 0.0547], ["N", 0.0, 0.5, 0.0676], ["N", 0.1667, 0.8333, 0.0676], ["N", 0.0, 0.0, 0.0676], ["N", 0.1667, 0.3333, 0.0676], ["N", 0.3333, 0.6667, 0.0676], ["N", 0.3333, 0.1667, 0.0676], ["N", 0.5, 0.5, 0.0676], ["N", 0.6667, 0.8333, 0.0676], ["N", 0.5, 0.0, 0.0676], ["N", 0.6667, 0.3333, 0.0676], ["N", 0.8333, 0.6667, 0.0676], ["N", 0.8333, 0.1667, 0.0676], ["Ga", 0.0, 0.5, 0.1085], ["Ga", 0.1667, 0.8333, 0.1085], ["Ga", 0.0, 0.0, 0.1085], ["Ga", 0.1667, 0.3333, 0.1085], ["Ga", 0.3333, 0.6667, 0.1085], ["Ga", 0.3333, 0.1667, 0.1085], ["Ga", 0.5, 0.5, 0.1085], ["Ga", 0.6667, 0.8333, 0.1085], ["Ga", 0.5, 0.0, 0.1085], ["Ga", 0.6667, 0.3333, 0.1085], ["Ga", 0.8333, 0.6667, 0.1085], ["Ga", 0.8333, 0.1667, 0.1085], ["N", 0.1667, 0.6667, 0.1218], ["N", 0.3333, 1.0, 0.1218], ["N", 0.1667, 0.1667, 0.1218], ["N", 0.3333, 0.5, 0.1218], ["N", 0.5, 0.8333, 0.1218], ["N", 0.5, 0.3333, 0.1218], ["N", 0.6667, 0.6667, 0.1218], ["N", 0.8333, 1.0, 0.1218], ["N", 0.6667, 0.1667, 0.1218], ["N", 0.8333, 0.5, 0.1218], ["N", 0.0, 0.8333, 0.1218], ["N", 1.0, 0.3333, 0.1218], ["Ga", 0.1667, 0.6667, 0.1627], ["Ga", 0.3333, 1.0, 0.1627], ["Ga", 0.1667, 0.1667, 0.1627], ["Ga", 0.3333, 0.5, 0.1627], ["Ga", 0.5, 0.8333, 0.1627], ["Ga", 0.5, 0.3333, 0.1627], ["Ga", 0.6667, 0.6667, 0.1627], ["Ga", 0.8333, 1.0, 0.1627], ["Ga", 0.6667, 0.1667, 0.1627], ["Ga", 0.8333, 0.5, 0.1627], ["Ga", 0.0, 0.8333, 0.1627], ["Ga", 1.0, 0.3333, 0.1627], ["N", 0.0, 0.5, 0.1761], ["N", 0.1667, 0.8333, 0.1761], ["N", 0.0, 0.0, 0.1761], ["N", 0.1667, 0.3333, 0.1761], ["N", 0.3333, 0.6667, 0.1761], ["N", 0.3333, 0.1667, 0.1761], ["N", 0.5, 0.5, 0.1761], ["N", 0.6667, 0.8333, 0.1761], ["N", 0.5, 0.0, 0.1761], ["N", 0.6667, 0.3333, 0.1761], ["N", 0.8333, 0.6667, 0.1761], ["N", 0.8333, 0.1667, 0.1761], ["Ga", 0.0, 0.5, 0.2169], ["Ga", 0.1667, 0.8333, 0.2169], ["Ga", 0.0, 0.0, 0.2169], ["Ga", 0.1667, 0.3333, 0.2169], ["Ga", 0.3333, 0.6667, 0.2169], ["Ga", 0.3333, 0.1667, 0.2169], ["Ga", 0.5, 0.5, 0.2169], ["Ga", 0.6667, 0.8333, 0.2169], ["Ga", 0.5, 0.0, 0.2169], ["Ga", 0.6667, 0.3333, 0.2169], ["Ga", 0.8333, 0.6667, 0.2169], ["Ga", 0.8333, 0.1667, 0.2169], ["N", 0.1667, 0.6667, 0.2303], ["N", 0.3333, 1.0, 0.2303], ["N", 0.1667, 0.1667, 0.2303], ["N", 0.3333, 0.5, 0.2303], ["N", 0.5, 0.8333, 0.2303], ["N", 0.5, 0.3333, 0.2303], ["N", 0.6667, 0.6667, 0.2303], ["N", 0.8333, 1.0, 0.2303], ["N", 0.6667, 0.1667, 0.2303], ["N", 0.8333, 0.5, 0.2303], ["N", 0.0, 0.8333, 0.2303], ["N", 1.0, 0.3333, 0.2303], ["H", 0.3333, 1.0, 0.2516], ["H", 0.1667, 0.1667, 0.2516], ["H", 0.3333, 0.5, 0.2516], ["H", 0.5, 0.8333, 0.2516], ["H", 0.6667, 0.6667, 0.2516], ["H", 0.6667, 0.1667, 0.2516], ["H", 0.8333, 0.5, 0.2516], ["H", 0.0, 0.8333, 0.2516], ["H", 1.0, 0.3333, 0.2516], ["O", 0.7378, 0.428, 0.6663], ["Hf", 0.6726, 0.9877, 0.935], ["O", 0.0469, 0.3402, 0.8755], ["O", 0.2292, 0.4355, 0.7105], ["O", 0.8988, 0.924, 0.8408], ["Pr", 0.2753, 0.4344, 0.8474], ["O", 0.8992, 0.3247, 0.7702], ["O", 0.756, 0.6889, 0.9074], ["O", 0.2061, 0.6882, 0.6799], ["Pr", 0.3269, 0.9758, 0.754], ["O", 0.0478, 0.8208, 0.9152], ["O", 0.8054, 0.5065, 0.7771], ["Pr", 0.9592, 0.5949, 0.6881], ["O", 0.8682, 0.9336, 0.6648], ["Hf", 0.0514, 0.5216, 0.8742], ["N", 0.1065, 0.8334, 0.778], ["N", 0.8868, 0.2548, 0.6753], ["Hf", 0.6206, 0.5519, 0.8794], ["Hf", 0.3557, 0.3198, 0.939], ["O", 0.543, 0.6508, 0.6822], ["O", 0.0115, 0.0364, 0.6202], ["O", 0.6034, 0.8104, 0.6221], ["Pr", 0.6507, 0.0986, 0.7017], ["O", 0.3554, 0.1888, 0.6277], ["Hf", 0.9707, 0.148, 0.6524], ["O", 0.6134, 0.8106, 0.7973], ["O", 0.2871, 0.5705, 0.8113], ["Pr", 0.6434, 0.2912, 0.9138], ["O", 0.6283, 0.3726, 0.8666], ["Pr", 0.9643, 0.9386, 0.7099], ["O", 0.6578, 0.9126, 0.8538], ["N", 0.2533, 0.6383, 0.8725], ["Hf", 0.964, 0.6614, 0.7562], ["O", 0.6088, 0.0812, 0.7574], ["Hf", 0.6968, 0.3037, 0.7605], ["N", 0.6954, 0.818, 0.9547], ["O", 0.3911, 0.4629, 0.7589], ["Pr", 0.9893, 0.3075, 0.9296], ["O", 0.1081, 0.1861, 0.6839], ["O", 0.1858, 0.3012, 0.925], ["N", 0.0028, 0.6078, 0.8422], ["Hf", 0.9863, 0.8648, 0.6398], ["O", 0.6456, 0.2882, 0.6199], ["Hf", 0.8989, 0.8767, 0.9352], ["O", 0.0608, 0.5874, 0.732], ["Pr", 0.609, 0.5742, 0.7229], ["O", 0.5677, 0.7457, 0.7444], ["Pr", 0.296, 0.2613, 0.7236], ["Pr", 0.4284, 0.1279, 0.8488], ["Hf", 0.6415, 0.5843, 0.9451], ["O", 0.3358, 0.259, 0.8255], ["O", 0.1851, 0.954, 0.8401], ["N", 0.4474, 0.4876, 0.9643], ["Pr", 0.9887, 0.8012, 0.8657], ["O", 0.1729, 0.7889, 0.963], ["O", 0.7668, 0.3183, 0.7221], ["Hf", 0.8191, 0.3285, 0.6429], ["O", 0.3407, 0.152, 0.9596], ["O", 0.3435, 0.7556, 0.7692], ["Pr", 0.9814, 0.3045, 0.7217], ["O", 0.9778, 0.4889, 0.6257], ["O", 0.8353, 0.1453, 0.961], ["O", 0.0243, 0.0038, 0.9628], ["N", 0.5033, 0.4968, 0.6301], ["O", 0.4135, 0.9084, 0.8435], ["Hf", 0.6423, 0.69, 0.6454], ["Hf", 0.4406, 0.6383, 0.7823], ["O", 0.0762, 0.2439, 0.8218], ["Pr", 0.7721, 0.4547, 0.8263], ["O", 0.765, 0.6477, 0.8469], ["O", 0.571, 0.2658, 0.7994], ["O", 0.5147, 0.1354, 0.6688], ["O", 0.4421, 0.3591, 0.6858], ["O", 0.1349, 0.3174, 0.6282], ["Hf", 0.6847, 0.7734, 0.8328], ["O", 0.417, 0.9193, 0.7126], ["Hf", 0.5253, 0.3084, 0.652], ["O", 0.5383, 0.5407, 0.8052], ["Hf", 0.9132, 0.2266, 0.8027], ["N", 0.5346, 0.0162, 0.9579], ["O", 0.9399, 0.5049, 0.9093], ["Hf", 0.4428, 0.3423, 0.7885], ["N", 0.5165, 0.6387, 0.8612], ["Pr", 0.3007, 0.4379, 0.6634], ["O", 0.0146, 0.4912, 0.9621], ["O", 0.0391, 0.8257, 0.6767], ["Hf", 0.6922, 0.9515, 0.7603], ["Hf", 0.0006, 0.651, 0.9414], ["O", 0.5378, 0.3369, 0.7471], ["O", 0.8753, 0.0047, 0.91], ["Pr", 0.1014, 0.0436, 0.8065], ["Pr", 0.3378, 0.9542, 0.9306], ["O", 0.2747, 0.1642, 0.7707], ["O", 0.8546, 0.0395, 0.7887], ["N", 0.855, 0.6776, 0.9602], ["N", 0.5225, 0.4369, 0.9141], ["Pr", 0.2874, 0.929, 0.6744], ["O", 0.5013, 0.8844, 0.9083], ["N", 0.8586, 0.6931, 0.7247], ["O", 0.7597, 0.1635, 0.9071], ["N", 0.8261, 0.0434, 0.7283], ["Pr", 0.8641, 0.1029, 0.8667], ["Pr", 0.3132, 0.6749, 0.7207], ["O", 0.6601, 0.3933, 0.9593], ["O", 0.1603, 0.8629, 0.6251], ["O", 0.2199, 0.0219, 0.716], ["O", 0.8055, 0.2451, 0.8328], ["Pr", 0.2191, 0.7481, 0.8167], ["Hf", 0.4579, 0.7954, 0.871], ["O", 0.8274, 0.1638, 0.6228], ["O", 0.4237, 0.1274, 0.8975], ["N", 0.8185, 0.6968, 0.6264]]}, "definitions": "The barrier for holes is the channel's valence edge less the insulator's, and that for electrons is the insulator's conduction edge less the channel's. By our own rule, the glass's valence edge passes over one filled level for every 20 anions, which in oxides usually puts it 0.2 to 0.7 eV under the highest, and with nitrogen can put it further. Its conduction edge passes over up to as many empty levels that are spread over fewer than ten atoms.", "run_times": ["r²SCAN and HSE06 on the channel's crystal in our DFT code (4 atoms): 11 s on 16 vCPUs (Intel Xeon).", "melt, quench and vibrations of the glass with PET-MAD, 6 runs (98 atoms): 1,657 to 2,570 s each on 4 vCPUs (AMD EPYC).", "r²SCAN relaxation of the glass in our DFT code, 6 runs (98 atoms): 226 to 1,152 s each on 16 vCPUs (Intel Xeon).", "levels of the glass in our DFT code, once with HSE06 and twice with dielectric-dependent PBE0, 6 runs (98 atoms): 618 to 1,307 s each on 16 vCPUs (Intel Xeon).", "melt and quench of the insulator on the channel with PET-MAD, 10 runs (280 atoms): 1,092 to 2,115 s each on 16 vCPUs (AMD EPYC).", "r²SCAN relaxation of the stack in our DFT code, 10 runs (370 atoms): 598 to 1,715 s each on 16 vCPUs (Intel Xeon)."]}